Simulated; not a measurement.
{"formula": "BaSrNF", "space_group": "R3m", "property": "quasiparticle band gap", "method": {"name": "G₀W₀ from r²SCAN, without phonons or spin–orbit coupling, but for the values that name the coupling", "program": "dft", "known_error": "In our tests on 44 semiconductors without heavy atoms, none an oxide, G₀W₀ from r²SCAN missed the measured band gap by 0.15 eV on average, and was more often too wide."}, "notes": ["For the gap with spin–orbit coupling, each band edge is moved as the coupling moves it in r²SCAN.", "Excitons absorb light below this gap: in our calculations on halides by 0.1 eV in a network with a narrow gap, as in PbI₂, and by 0.5 to 2.3 eV where the gap is wide or the complexes are separate, as in NaCl, LiF and Cs₂TiBr₆.", "The DFT code gives the quasiparticle levels, and our own scripts extrapolate them in plane waves and k-points and interpolate them onto a denser mesh of k-points.", "Coordinates of k are in the reciprocal axes of the conventional cell."], "caution": "Some of these results are doubtful; see the notes after them.", "structure": {"cell": {"a": 3.795, "c": 19.904}, "sites": [["Ba", "3a", 0, 0, 0], ["Sr", "3a", 0, 0, 0.1864], ["N", "3a", 0, 0, 0.5921], ["F", "3a", 0, 0, 0.776]], "relaxed_in": "r²SCAN", "starting_structure": "a calculated one from the Alexandria database"}, "values": {"band_gap_eV": 2.94, "gap_type": "indirect", "valence_top_at": "zone-boundary point k = (0.5, 0, 0.5)", "conduction_bottom_at": "Γ", "least_direct_gap_eV": 3.13, "least_direct_gap_at": "Γ", "numerical_error_eV": 0.06, "quasiparticle_weight_at_valence_top": 0.72, "quasiparticle_weight_at_conduction_bottom": 0.81, "gap_between_the_same_states_in_r²SCAN_eV": 2.24, "gap_between_the_same_states_with_bare_exchange_eV": 9.2, "band_gap_with_spin_orbit_eV": 2.93, "valence_top_with_spin_orbit_at": "zone-boundary point k = (0, 0.5, 1)", "least_direct_gap_with_spin_orbit_eV": 3.12}, "ground_state": {"method": "r²SCAN", "program": "dft", "energy_above_hull_meV_per_atom": 16, "band_gap_eV": 2.24, "magnetic_order": "none"}, "notes_on_the_results": {"notes": ["In r²SCAN the valence-band top is at the zone-boundary point k = (0, 0.5, 1), where G₀W₀'s band is too near its own top to tell which is higher.", "On 128 k-points, with the screening and the empty bands cut off at 100 eV, G₀W₀'s gap is an unconverged 2.62 eV. Extrapolating the mesh, from 32 and 128 points, changes that by 0.00 eV. Extrapolating the basis, by runs with harder PAW files and cutoffs of up to 400 eV on a coarser mesh, and by a remainder that is fitted to higher cutoffs in small cells, changes it by +0.32 eV. The numerical error is about ±0.06 eV, mostly from the basis."]}, "run_times": {"this_property": ["G₀W₀@r²SCAN quasiparticle energies with their ground state, 6 runs (4 atoms): from 8 s (4 k-points, 204 bands, 100 eV screening cutoff) to 62 s (128 k-points, 204 bands, 100 eV screening cutoff) on 4 vCPUs (Intel Xeon), summing to 2.9 min.", "r²SCAN single point with band energies, 2 runs (4 atoms, 108 k-points): 7 s (bands at 16 k-points) and 11 s (bands at 1 k-point) on 4 vCPUs (Intel Xeon).", "r²SCAN+SOC single point with band energies (4 atoms, 108 k-points, with a search for the band edges over many further k-points): 19 s on 4 vCPUs (Intel Xeon).", "Together these used 14 vCPU-minutes."]}}